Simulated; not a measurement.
{"formula": "BeP2", "space_group": "P4_12_12", "property": "Seebeck coefficient against doping and temperature", "of": {"carriers": "holes"}, "method": {"name": "Boltzmann equation at a constant relaxation time, on r²SCAN's bands with spin–orbit coupling", "program": "The DFT code and BoltzTraP2 26.3.1", "known_error": "In our only tests with gaps over 1 eV in r²SCAN, on three oxides and TiCoSb, whose gaps reach 2.2 eV, it fell short of all 14 measured coefficients, typically by a third. Our checks add no k-points between the lines that a note describes, so a value can occasionally be off by several times what they show, above all where many bands cross near an edge, as in a supercell."}, "notes": ["Each mass is that of one parabolic band with as many holes and the same conductivity or Seebeck coefficient.", "The values without an axis are for grains of all orientations side by side.", "While one sign of carrier conducts, the coefficient depends on how the relaxation time changes with energy, and not on its length. The second set of values has scattering in proportion to the density of states, which in doped crystals missed measurements by more, nearly always falling short, and sometimes had the wrong sign.", "Doping only moves the Fermi level in the static crystal's bands, which is crude at 10²¹ per cm³. Phonon drag and polarons are left out, and whether the crystal can be so doped or so heated isn't calculated.", "The remaining notes are on the crystal's structure and ground state.", "The gap in r²SCAN is typically 20 to 30% too narrow, by our tests."], "caution": "Some of these results are doubtful; see the notes after them.", "values": {"net_doping_per_cm3": [1e+18, 1e+19, 1e+20, 1e+21], "seebeck_coefficient_microvolt_per_K": {"300 K": [531, 334, 150, 51], "600 K": [633, 436, 245, 105], "900 K": [708, 511, 317, 153]}, "seebeck_coefficient_with_scattering_by_density_of_states_microvolt_per_K": {"300 K": [486, 289, 104, -16], "600 K": [565, 367, 173, 11], "900 K": [624, 426, 230, 55]}, "seebeck_coefficient_by_axis_microvolt_per_K": {"a": {"300 K": [532, 336, 153, 63], "600 K": [642, 444, 255, 120], "900 K": [723, 526, 332, 169]}, "c": {"300 K": [530, 333, 149, 40], "600 K": [625, 427, 236, 88], "900 K": [693, 495, 301, 134]}}, "conductivity_over_relaxation_time_1e18_per_ohm_m_s": {"300 K": [0.046, 0.46, 4.2, 26], "600 K": [0.035, 0.35, 3.3, 22], "900 K": [0.025, 0.25, 2.4, 18]}, "conductivity_over_relaxation_time_by_axis_1e18_per_ohm_m_s": {"a": {"300 K": [0.032, 0.32, 3.0, 20], "600 K": [0.025, 0.25, 2.4, 18], "900 K": [0.019, 0.19, 1.9, 15]}, "c": {"300 K": [0.074, 0.73, 6.8, 38], "600 K": [0.054, 0.54, 5.1, 31], "900 K": [0.037, 0.37, 3.5, 25]}}, "undoped_seebeck_coefficient_microvolt_per_K": {"900 K": -19}, "undoped_seebeck_coefficient_with_scattering_by_density_of_states_microvolt_per_K": {"900 K": -167}, "undoped_seebeck_coefficient_by_axis_microvolt_per_K": {"a": {"900 K": -68}, "c": {"900 K": null}}, "undoped_conductivity_over_relaxation_time_1e18_per_ohm_m_s": {"900 K": 0.00078}, "undoped_conductivity_over_relaxation_time_by_axis_1e18_per_ohm_m_s": {"a": {"900 K": 0.00063}, "c": {"900 K": 0.0011}}, "undoped_carriers_of_each_sign_per_cm3": {"900 K": 1.5e+16}, "fermi_level_below_the_valence_band_top_eV": {"300 K": [-0.1, -0.04, 0.04, 0.19], "600 K": [-0.26, -0.14, -0.01, 0.16], "900 K": [-0.46, -0.28, -0.09, 0.12]}, "conductivity_mass_in_electron_masses": {"300 K": [0.61, 0.62, 0.66, 1.1], "600 K": [0.81, 0.81, 0.86, 1.3], "900 K": [1.1, 1.1, 1.2, 1.5]}, "seebeck_mass_in_electron_masses": {"300 K": [1.3, 1.3, 1.3, 1.7], "600 K": [1.5, 1.5, 1.5, 1.9], "900 K": [1.8, 1.8, 1.8, 2.1]}, "highest_power_factor_over_relaxation_time_1e10_W_per_m_K2_s": {"300 K": 9.6, "600 K": 25, "900 K": 43}, "doping_at_that_power_factor_per_cm3": {"300 K": 1e+20, "600 K": 5e+20, "900 K": 1e+21}, "seebeck_coefficient_at_that_power_factor_microvolt_per_K": {"300 K": 153, "600 K": 135, "900 K": 153}, "gap_of_these_bands_eV": 1.54}, "structure": {"cell": {"a": 4.798, "c": 17.114}, "sites": [["Be", "8b", 0.1467, 0.343, 0.303], ["P", "8b", 0.0083, 0.9827, 0.6257], ["P", "8b", 0.1696, 0.6798, 0.0525]], "relaxed_in": "r²SCAN", "starting_structure": "a guess, made by putting other elements into another crystal's structure, and relaxing or resizing it with learned potentials"}, "ground_state": {"method": "r²SCAN", "program": "dft", "energy_above_hull_meV_per_atom": 22, "magnetic_order": "none"}, "notes_on_the_results": {"notes": ["The bands have a gap of 1.54 eV, against a gap of 1.54 eV without spin–orbit coupling.", "The sums count the calculated bands' states within 1.2 eV of the band edges, with BoltzTraP2's limit on the Fermi function's argument (fd._FD_XMAX) set to 60. For the second set, our script finds the mean squared velocity at each energy in bins of 0.005 meV, on up to eight randomly shifted k-meshes.", "BoltzTraP2 interpolated the bands from 612 k-points that symmetry leaves distinct, and misses further points near the edges by about 1 meV. The crystal's lattice planes lie up to 17.1 Å apart, so each k-point near a band edge was put on a line of 16 across the zone, at right angles to those planes. As a check, the sums were repeated with lines of half as many, and with a Fourier series that is smoother from one line to the next, each time with other random shifts. That changes the given tables of Seebeck coefficients and conductivities by 4% or less, with a coefficient's size taken as at least 86 μV/K and at most 500. Any that it changes by over 5%, or doesn't give, is null, as is an axis's coefficient wherever its conductivity is. So is any mass or power factor that rests on one, or itself changes by over 10%, or whose best doping isn't settled.", "The undoped values hang on the gap, and the coefficient above all on the assumption that electrons and holes have the same relaxation time. At 900 K they hold only for a perfect crystal, since a real one's defects can outnumber so few carriers. At 300 and 600 K so few carriers cross the gap that they aren't given.", "The highest power factor is sought among the dopings of 10¹⁷ to 10²¹ per cm³ that give the coefficient the carriers' own sign, and leave the Fermi level within 0.5 eV of the gap. At 900 K it is still rising at one of those limits.", "The remaining notes are on the crystal's structure and ground state.", "The crystal lies 22 meV per atom above another structure of this formula, one from the Materials Project in space group C2/c."]}, "run_times": {"this_property": ["r²SCAN+SOC single point with band energies, 3 runs (24 atoms, 32 k-points): from 28 s (bands at 24 k-points) to 75 s (bands at 107 k-points) on 16 vCPUs (AMD EPYC), summing to 2.6 min.", "r²SCAN+SOC single point with band energies, 2 runs (24 atoms, 32 k-points): 4.3 min (bands at 226 k-points) and 12 min (bands at 227 k-points) on 16 vCPUs (Intel Xeon).", "BoltzTraP2, band interpolation and Boltzmann transport, 3 runs (24 atoms, 38 bands): from 17 s (326 irreducible k-points) to 36 s (612 irreducible k-points) on 4 vCPUs (AMD EPYC), summing to 84 s.", "Together these used 5.3 vCPU-hours."]}}